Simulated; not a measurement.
{"formula": "La2MnPt4Sb3", "space_group": "P-4m2", "property": "orbital make-up of the electronic states", "method": {"name": "r²SCAN, with Löwdin's projections of the states", "program": "our DFT code", "known_error": "In our tests on 61 crystals, our DFT code and VASP agreed within 0.05 eV on a centre and 1 point on a share nine times in ten, but another choice of orbitals often changes a share by 10 to 60% of itself, and typically moves a centre by 0.1 eV, or by 0.3 for an early metal's d and 0.7 for a metal's p."}, "notes": ["Our DFT code projects the states on free atoms' orbitals, made orthogonal by Löwdin's method, and our own script averages over energy, so counts and shares are approximate.", "A shell's centre is the mean energy of the middle 80% of its filled states, over all its element's atoms, and its marks are the means around their 10% and 90% points. Its count includes its share of the bonds, so a formally empty shell has one too.", "Energies are from the Fermi level, and states are counted down to −12 eV, or −17 for La 5d, Sb 5s and Sb 5p. A shell may have gaps between its marks, so its centre is a mean and needn't be a level. Weight in a distant band can pull a mark far out, and the centre too.", "Densities of states are of both spins, and are converged to about 5%, except beside narrow peaks and in dips. Those at the Fermi level are averaged over about 0.1 eV, so beside a steep edge they take in its tail.", "The rest of the states lies in shells that aren't named, such as most elements' outer s, or in no orbital, as between the atoms. Most metals' empty p shells aren't projected on, so their neighbours' counts and shares take in part of that weight.", "The d shell of La is wide enough to take in part of the neighbours' states, so its weight in the filled states and at the Fermi level can be too high.", "The f shell of La is empty in the free atom, so its count is mixed in from other states, and its weight in the filled states and at the Fermi level depends much on the projection.", "These states are calculated without spin–orbit coupling, which would split Pt 5d and Sb 5p.", "The remaining notes are on the crystal's structure and ground state.", "r²SCAN can give a metal moments that are too large, or that the real one lacks, and can choose the wrong order."], "structure": {"cell": {"a": 4.564, "c": 10.621}, "sites": [["La", "2g", 0, 0.5, 0.2596], ["Mn", "1a", 0, 0, 0], ["Pt", "1c", 0.5, 0.5, 0.5], ["Pt", "1d", 0, 0, 0.5], ["Pt", "2g", 0, 0.5, 0.8771], ["Sb", "1b", 0.5, 0.5, 0], ["Sb", "2g", 0, 0.5, 0.6324]], "relaxed_in": "r²SCAN", "starting_structure": "a calculated one from the Alexandria database"}, "values": {"filled_shells": {"La 5d": {"electrons_per_atom": 2.2, "centre_eV": -2.57, "lower_mark_eV": -7.5, "upper_mark_eV": -0.3}, "La 4f": {"electrons_per_atom": 0.2, "centre_eV": -2.0, "lower_mark_eV": -5.2, "upper_mark_eV": -0.2}, "Mn 3d": {"electrons_per_atom": 5.4, "centre_eV": -3.41, "lower_mark_eV": -4.8, "upper_mark_eV": -1.9}, "Pt 5d": {"electrons_per_atom": 9.1, "centre_eV": -3.71, "lower_mark_eV": -5.4, "upper_mark_eV": -1.8}, "Sb 5s": {"electrons_per_atom": 1.5, "centre_eV": -10.47, "lower_mark_eV": -11.4, "upper_mark_eV": -4.6}, "Sb 5p": {"electrons_per_atom": 3.5, "centre_eV": -4.16, "lower_mark_eV": -6.4, "upper_mark_eV": -0.9}}, "states_at_the_fermi_level_per_eV_per_atom": 0.42, "mean_states_per_eV_per_atom_in_ranges_from_the_fermi_level": {"−1.5 to 0 eV": 0.56, "−0.3 to 0 eV": 0.5, "0 to 0.3 eV": 0.37, "0 to 1.5 eV": 0.43}, "shares_at_the_fermi_level_percent": {"La 5d": 33, "Pt 5d": 18, "Sb 5p": 17, "Mn 3d": 7, "La 4f": 5, "Sb 5s": 3, "the rest": 18}, "states_at_the_fermi_level_per_eV_per_atom_of_its_element": {"La 5d": 0.69, "La 4f": 0.1, "Mn 3d": 0.29, "Pt 5d": 0.19, "Sb 5s": 0.035, "Sb 5p": 0.23}}, "ground_state": {"method": "r²SCAN", "program": "our DFT code", "energy_above_hull_meV_per_atom": 67, "magnetic_order": "antiferromagnetic"}, "notes_on_the_results": {"notes": ["Within 1.5 eV of the Fermi level the density of states, per eV and atom and averaged over about 0.1 eV, is highest (0.89) at the upper end of that range. Within 1.5 eV of the Fermi level it is lowest (0.32) at +1.05 eV."]}, "run_times": {"this_property": ["Our DFT code, r²SCAN single point with density of states (20 atoms, 6×6×6 k-mesh, 11×11×11 k-mesh for the density of states, spin-polarised): 2.8 min on 16 vCPUs (AMD EPYC)."]}}